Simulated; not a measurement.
{"formula": "C9H19NO7", "space_group": "P1", "property": "electric field gradients and quadrupole couplings", "method": {"name": "r²SCAN+rVV10", "program": "dft", "known_error": "In our tests on 74 crystals, 83 quadrupole couplings of various elements lay typically 10% from the measured ones, and within 25% four times in five, though small ones can be far off."}, "notes": ["The gradients are for atoms at rest. Vzz is the tensor's principal value of largest size. A coupling is the size of eQVzz/h, for the isotope's tabulated quadrupole moment Q (Stone, IAEA, INDC(NDS)-0833, 2021). A site's number counts its element's sites in the structure's order.", "Our tests had no ²H, and no ¹⁴N in a molecule. Where water or a CH₃, NH₃ or NH₄ group turns, a measured coupling is an average, and can be far smaller.", "The remaining notes are on the crystal's structure and ground state.", "In a crystal of molecules, the gap in r²SCAN+rVV10 was typically 35 to 45% narrower than by G₀W₀ in our tests."], "caution": "Some of these results are doubtful; see the notes after them.", "values": {"sites": {"C1": {"Vzz_1e21_V_per_m2": 4.25, "asymmetry": 0.15}, "C2": {"Vzz_1e21_V_per_m2": 3.05, "asymmetry": 0.22}, "C3": {"Vzz_1e21_V_per_m2": 4.15, "asymmetry": 0.05}, "C4": {"Vzz_1e21_V_per_m2": 3.47, "asymmetry": 0.43}, "C5": {"Vzz_1e21_V_per_m2": 3.86, "asymmetry": 0.75}, "C6": {"Vzz_1e21_V_per_m2": 3.99, "asymmetry": 0.39}, "C7": {"Vzz_1e21_V_per_m2": 4.32, "asymmetry": 0.03}, "C8": {"Vzz_1e21_V_per_m2": 3.99, "asymmetry": 0.04}, "C9": {"Vzz_1e21_V_per_m2": 3.07, "asymmetry": 0.38}, "H1": {"Vzz_1e21_V_per_m2": 2.61, "asymmetry": 0.07, "isotope": "2H", "quadrupole_coupling_size_MHz": 0.18, "highest_NQR_line_MHz": 0.138}, "H2": {"Vzz_1e21_V_per_m2": 2.7, "asymmetry": 0.11, "isotope": "2H", "quadrupole_coupling_size_MHz": 0.187, "highest_NQR_line_MHz": 0.145}, "H3": {"Vzz_1e21_V_per_m2": 2.55, "asymmetry": 0.05, "isotope": "2H", "quadrupole_coupling_size_MHz": 0.176, "highest_NQR_line_MHz": 0.134}, "H4": {"Vzz_1e21_V_per_m2": 2.76, "asymmetry": 0.09, "isotope": "2H", "quadrupole_coupling_size_MHz": 0.19, "highest_NQR_line_MHz": 0.147}, "H5": {"Vzz_1e21_V_per_m2": 2.72, "asymmetry": 0.1, "isotope": "2H", "quadrupole_coupling_size_MHz": 0.188, "highest_NQR_line_MHz": 0.146}, "H6": {"Vzz_1e21_V_per_m2": 3.94, "asymmetry": 0.13, "isotope": "2H", "quadrupole_coupling_size_MHz": 0.272, "highest_NQR_line_MHz": 0.213}, "H7": {"Vzz_1e21_V_per_m2": 2.59, "asymmetry": 0.08, "isotope": "2H", "quadrupole_coupling_size_MHz": 0.179, "highest_NQR_line_MHz": 0.138}, "H8": {"Vzz_1e21_V_per_m2": 1.49, "asymmetry": 0.12, "isotope": "2H", "quadrupole_coupling_size_MHz": 0.103, "highest_NQR_line_MHz": 0.08}, "H9": {"Vzz_1e21_V_per_m2": 3.0, "asymmetry": 0.19, "isotope": "2H", "quadrupole_coupling_size_MHz": 0.207, "highest_NQR_line_MHz": 0.165}, "H10": {"Vzz_1e21_V_per_m2": 3.73, "asymmetry": 0.12, "isotope": "2H", "quadrupole_coupling_size_MHz": 0.258, "highest_NQR_line_MHz": 0.201}, "H11": {"Vzz_1e21_V_per_m2": 2.68, "asymmetry": 0.09, "isotope": "2H", "quadrupole_coupling_size_MHz": 0.185, "highest_NQR_line_MHz": 0.143}, "H12": {"Vzz_1e21_V_per_m2": 2.68, "asymmetry": 0.09, "isotope": "2H", "quadrupole_coupling_size_MHz": 0.186, "highest_NQR_line_MHz": 0.143}, "H13": {"Vzz_1e21_V_per_m2": 2.73, "asymmetry": 0.09, "isotope": "2H", "quadrupole_coupling_size_MHz": 0.189, "highest_NQR_line_MHz": 0.146}, "H14": {"Vzz_1e21_V_per_m2": 2.72, "asymmetry": 0.1, "isotope": "2H", "quadrupole_coupling_size_MHz": 0.188, "highest_NQR_line_MHz": 0.145}, "H15": {"Vzz_1e21_V_per_m2": 2.63, "asymmetry": 0.07, "isotope": "2H", "quadrupole_coupling_size_MHz": 0.182, "highest_NQR_line_MHz": 0.139}, "H16": {"Vzz_1e21_V_per_m2": 2.71, "asymmetry": 0.1, "isotope": "2H", "quadrupole_coupling_size_MHz": 0.187, "highest_NQR_line_MHz": 0.145}, "H17": {"Vzz_1e21_V_per_m2": 2.7, "asymmetry": 0.08, "isotope": "2H", "quadrupole_coupling_size_MHz": 0.186, "highest_NQR_line_MHz": 0.144}, "H18": {"Vzz_1e21_V_per_m2": 2.69, "asymmetry": 0.11, "isotope": "2H", "quadrupole_coupling_size_MHz": 0.186, "highest_NQR_line_MHz": 0.145}, "H19": {"Vzz_1e21_V_per_m2": 2.62, "asymmetry": 0.12, "isotope": "2H", "quadrupole_coupling_size_MHz": 0.181, "highest_NQR_line_MHz": 0.141}, "O1": {"Vzz_1e21_V_per_m2": -17.3, "asymmetry": 0.91, "isotope": "17O", "quadrupole_coupling_size_MHz": 10.7, "highest_NQR_line_MHz": 2.87}, "O2": {"Vzz_1e21_V_per_m2": 12.0, "asymmetry": 0.04, "isotope": "17O", "quadrupole_coupling_size_MHz": 7.43, "highest_NQR_line_MHz": 2.23}, "O3": {"Vzz_1e21_V_per_m2": -14.0, "asymmetry": 0.07, "isotope": "17O", "quadrupole_coupling_size_MHz": 8.69, "highest_NQR_line_MHz": 2.6}, "O4": {"Vzz_1e21_V_per_m2": -16.1, "asymmetry": 0.97, "isotope": "17O", "quadrupole_coupling_size_MHz": 9.96, "highest_NQR_line_MHz": 2.65}, "O5": {"Vzz_1e21_V_per_m2": -11.1, "asymmetry": 0.73, "isotope": "17O", "quadrupole_coupling_size_MHz": 6.88, "highest_NQR_line_MHz": 1.9}, "O6": {"Vzz_1e21_V_per_m2": -12.7, "asymmetry": 0.54, "isotope": "17O", "quadrupole_coupling_size_MHz": 7.86, "highest_NQR_line_MHz": 2.24}, "O7": {"Vzz_1e21_V_per_m2": -16.7, "asymmetry": 0.98, "isotope": "17O", "quadrupole_coupling_size_MHz": 10.3, "highest_NQR_line_MHz": 2.74}, "N": {"Vzz_1e21_V_per_m2": -0.27, "asymmetry": 0.71, "Vzz_axis": "at 81° to its shortest bond (to C)", "isotope": "14N", "quadrupole_coupling_size_MHz": 0.135, "highest_NQR_line_MHz": 0.126}}}, "structure": {"cell": {"a": 6.147, "b": 6.681, "c": 7.371, "alpha": 95.43, "beta": 100.37, "gamma": 107.84}, "sites": [["C", "1a", 0, 0, 0], ["C", "1a", 0.0012, 0.3307, 0.4866], ["C", "1a", 0.0071, 0.6296, 0.9623], ["C", "1a", 0.1598, 0.0926, 0.8749], ["C", "1a", 0.1781, 0.5099, 0.4262], ["C", "1a", 0.5808, 0.1468, 0.4765], ["C", "1a", 0.6958, 0.7172, 0.0812], ["C", "1a", 0.7084, 0.718, 0.7528], ["C", "1a", 0.751, 0.313, 0.3947], ["H", "1a", 0.0196, 0.3724, 0.6377], ["H", "1a", 0.1024, 0.0149, 0.1401], ["H", "1a", 0.069, 0.0609, 0.7282], ["H", "1a", 0.1163, 0.6691, 0.1027], ["H", "1a", 0.1174, 0.6653, 0.8617], ["H", "1a", 0.1833, 0.1649, 0.4041], ["H", "1a", 0.217, 0.2661, 0.9208], ["H", "1a", 0.2773, 0.821, 0.4318], ["H", "1a", 0.4399, 0.0691, 0.7979], ["H", "1a", 0.5673, 0.1579, 0.1482], ["H", "1a", 0.6056, 0.5491, 0.7254], ["H", "1a", 0.5748, 0.8066, 0.0595], ["H", "1a", 0.6047, 0.5464, 0.0571], ["H", "1a", 0.5966, 0.8168, 0.7423], ["H", "1a", 0.7262, 0.465, 0.4362], ["H", "1a", 0.8029, 0.7665, 0.2227], ["H", "1a", 0.8231, 0.7519, 0.6549], ["H", "1a", 0.8939, 0.4641, 0.9344], ["H", "1a", 0.8764, 0.086, 1.0075], ["O", "1a", 0.0374, 0.1355, 0.4459], ["O", "1a", 0.1567, 0.696, 0.4742], ["O", "1a", 0.3232, 0.4775, 0.3445], ["O", "1a", 0.3563, 0.0205, 0.8968], ["O", "1a", 0.4233, -0.0012, 0.3598], ["O", "1a", 0.6069, 0.1732, 0.6503], ["O", "1a", 0.7168, 0.2702, 0.1998], ["N", "1a", 0.8543, 0.7664, 0.9467]], "relaxed_in": "r²SCAN+rVV10", "starting_structure": "a measured one from the Crystallography Open Database"}, "ground_state": {"method": "r²SCAN+rVV10", "program": "dft", "energy_above_hull_meV_per_atom": 165, "magnetic_order": "none"}, "notes_on_the_results": {"notes": ["By Löwdin's projections, N's p orbital along the axis of Vzz holds 1.23 electrons, and the two across it 1.22 each on average. These counts move charge from anions to cations, so they compare only between sites with like neighbours, and to about 0.03 electron. In our tests an imbalance of under 0.2 electron followed the gradient poorly.", "Where the asymmetry is near 1, Vzz's sign and axis say little."]}, "run_times": {"this_property": ["r²SCAN+rVV10 single point with electric field gradients (36 atoms, 144 k-points): 15 s on 16 vCPUs (AMD EPYC).", "r²SCAN+rVV10 single point (36 atoms, 144 k-points): 50 s on 16 vCPUs (Intel Xeon).", "Together these used 17 vCPU-minutes."]}}